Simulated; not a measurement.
{"formula": "Mn3SnGe2", "space_group": "P6/mmm", "property": "thermal expansion", "method": {"name": "the quasi-harmonic approximation to first order (Grüneisen's relation), by finite displacements in r²SCAN", "program": "The DFT code for the forces and stresses, with our own scripts for the phonons and their sums", "known_error": "In our test of r²SCAN on 24 metals, mostly elements, which left out unsettled results, the mean coefficient near 300 K was typically 10% from the measured one, and nine in ten were within 27%."}, "notes": ["Wavevectors q are in the reciprocal axes of the conventional cell.", "The values leave out spin–orbit coupling.", "The remaining notes are on the crystal's structure and ground state.", "r²SCAN puts grey tin, the reference for Sn, about 0.1 eV per atom too far below white tin, the metal (against the real difference in Mehl et al., arXiv:2010.07168). So a metal's formation energy can be about 0.1 eV too high for each Sn atom, as our fit to measured intermetallics also finds, with a wide scatter. That changes its energy above the hull only where elemental Sn is a competing phase.", "r²SCAN can give a metal moments that are too large, or that the real one lacks, and can choose the wrong order.", "r²SCAN's large moments on Mn made several metals' volumes over 5% too large in our tests."], "caution": "Some of these results are doubtful; see the notes after them.", "values": {"mean_linear_expansion_at_300_K_1e-6_per_K": null}, "structure": {"cell": {"a": 5.437, "c": 4.007}, "sites": [["Mn", "3f", 0.5, 0, 0], ["Sn", "1a", 0, 0, 0], ["Ge", "2d", "1/3", "2/3", 0.5]], "relaxed_in": "r²SCAN", "starting_structure": "a calculated one from the Open Quantum Materials Database"}, "ground_state": {"method": "r²SCAN", "program": "dft", "energy_above_hull_meV_per_atom": 82, "magnetic_order": "antiferromagnetic"}, "notes_on_the_results": {"notes": ["The expansion isn't settled, since at the wavevectors that were sampled some modes change so steeply with strain that by 300 K the terms which this first-order theory leaves out are large. The mode most at fault lies at 15 cm⁻¹, with 47% of its kinetic energy on Ge, and has a Grüneisen parameter of 19.5. Taken at face value it gives a mean linear coefficient of 23.9 × 10⁻⁶/K. The numbers that follow may be far off, and aren't counted as results. The phonons are frozen waves at 4 special wavevectors, in supercells of up to 24 atoms, with the crystal pulled and pushed by up to 0.8%. The wavevectors were chosen from the lattice alone, since none of the learned potentials could guide the choice.", "At 300 K the mean linear coefficient is 23.9 × 10⁻⁶/K: 45.2 across c and −18.7 along c. The mean coefficient is 17.2 at 100 K, 22.4 at 200 K and 24.4 at 400 K. By 500 K its length along an axis has changed by over 1.7%, beyond which this first-order theory isn't trusted. At face value, and if the crystal stays solid, it gives 24.7 at 500 K, 25.0 at 700 K, 25.1 at 1000 K, 25.2 at 1300 K and an average of 24.8 from 300 to 1000 K, which isn't counted as a result. The modes and the stiffness are kept as at 0 K, so above 300 K a real crystal's coefficient usually rises further than these do.", "At 300 K the coefficient is the mean Grüneisen parameter, 2.07, times the heat capacity, 2.29 J/(K cm³), over three times the bulk modulus, 66.1 GPa by Reuss's bound, all at the volume that zero-point motion gives at 0 K. The first two multiply to the thermal pressure coefficient, by which the pressure rises at fixed volume: 4.73 MPa/K. The full quasi-harmonic approximation, which lets the crystal soften as it swells, runs away by 300 K. Here the full approximation takes each frequency as a straight line in the strain. In our test on seven cubic crystals, a fifth to a third of its rise over the first-order value came from that simplification.", "The lowest third of the modes, at 82 cm⁻¹ on average and with 49% of their kinetic energy on Ge, have a Grüneisen parameter of 2.65, and add 10.6 × 10⁻⁶/K to the mean coefficient. For the middle third (172 cm⁻¹, 57% on Mn) those are 1.80 and 6.9, and for the highest (249 cm⁻¹, 73% on Mn) 1.78 and 6.4. Each parameter may be off by 0.4 or more. No mode at these wavevectors has a negative Grüneisen parameter.", "If the cell were held, the thermal pressure would grow by 5.82 across c and 0.78 along c, in MPa/K. The compliances that turn that into strain, at the volume of 0 K, are S₁₁ + S₁₂ = 8.03, S₁₃ = −2.10 and S₃₃ = 7.47 per TPa.", "Zero-point motion changes the static crystal's volume by +0.78%, and warming to 300 K by a further +1.62%, which makes 17.51 Å³ per atom. That takes the bulk modulus from the static crystal's 67.5 GPa to 63.7. The heat capacity at 300 K is 23.8 J/(K·mol of atoms) at constant volume, and 24.8 at constant pressure. Of each, 0.3 is the electrons'.", "The calculated modes' frequencies follow, in cm⁻¹ at the volume of 0 K, with each one's Grüneisen parameter under an even pressure in brackets. At q = (1/4, 1/4, 0), which stands for 25.0% of the zone: 62 (0.77), 74 (1.63), 88 (1.51), 100 (1.91), 108 (1.98), 125 (2.20), 127 (1.43), 130 (1.77), 134 (2.10), 194 (1.80), 196 (2.04), 203 (1.72), 227 (2.11), 235 (1.86), 241 (1.98), 261 (1.54), 264 (1.69), 275 (1.48). At q = (1/4, 0, 0), which stands for 25.0% of the zone: 46 (1.40), 48 (1.46), 75 (2.08), 77 (0.91), 107 (1.15), 121 (1.67), 124 (1.81), 131 (1.78), 161 (1.69), 192 (1.79), 199 (1.50), 209 (2.16), 210 (1.63), 240 (1.50), 252 (1.96), 252 (2.10), 276 (1.52), 285 (1.50). At q = (1/4, 1/4, 1/2), which stands for 25.0% of the zone: 12 (24), 67 (2.15), 69 (1.42), 94 (1.68), 110 (1.97), 112 (1.16), 133 (2.36), 158 (1.90), 171 (1.47), 188 (1.92), 204 (2.15), 210 (1.75), 226 (1.82), 228 (2.04), 231 (2.10), 236 (1.73), 258 (1.60), 291 (1.47). At q = (1/4, 0, 1/2), which stands for 25.0% of the zone: 49 (4.43), 55 (2.74), 74 (1.64), 90 (1.16), 102 (1.56), 111 (1.39), 113 (1.71), 166 (1.47), 179 (1.36), 188 (1.54), 200 (1.80), 213 (2.15), 217 (1.53), 229 (1.65), 239 (1.76), 245 (2.12), 247 (1.97), 308 (1.42).", "In DFT the crystal has no imaginary mode at the wavevectors that were calculated for these numbers, at the volume that it has at rest. The electrons are smeared by 0.25 eV, which can hide an instability that comes from states near the Fermi level. But in the learned potential PET-OMat, which relaxes the structure in place of DFT, the crystal has an imaginary mode of 87i cm⁻¹ at rest or under a slight strain. None of the distortions that DFT tried, which a separate search in learned potentials chose and which were frozen in with nothing relaxed, lowers its energy by as much as 0.3 meV per atom. If it has a very soft mode after all, so few wavevectors miss what that adds. In a metal the axes are much less sure than their mean. Left out are defects, melting and other changes of phase, and any anharmonicity beyond the modes' shift with strain. The spins are held in their order of 0 K at every temperature, so the change of volume as that order is lost, as in Invar, is left out too, as is their heat capacity. Heat's excitation of an ion's low-lying d or f levels isn't calculated, so where such levels are unequally filled the axes can be far off.", "Its harmonic spectrum, by frozen waves, leaves it unsettled whether any mode is imaginary. The lowest came out at 17i cm⁻¹ at H.", "The remaining notes are on the crystal's structure and ground state.", "In its magnetic order, a distortion strains the crystal by up to 0.5% and shifts atoms by up to 0.06 Å, which is averaged out in the structure that is given."]}, "run_times": {"this_property": ["The learned potential PET-OMat, relaxation, and quasi-harmonic phonons in supercells (6-atom unit cell): 87 s on 4 vCPUs (AMD EPYC).", "The learned potential PET-OMat, search for soft phonons and shears in small supercells, with nothing relaxed (12-atom unit cell, 28 irreducible q-points): 77 s on 4 vCPUs (AMD EPYC).", "The learned potential PET-MAD, search for soft phonons and shears in small supercells, with nothing relaxed (12-atom unit cell, 28 irreducible q-points): 1.8 min on 4 vCPUs (AMD EPYC).", "r²SCAN single point, 121 runs (spin-polarised): from 14 s (12 atoms, 432 k-points) to 3.5 min (24 atoms, 72 k-points) on 16 vCPUs, summing to 2.7 h.", "Together these used 43 vCPU-hours."]}}